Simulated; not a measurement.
{"series": "Capture at the levels of Ti_Hf–Y_Hf in monoclinic HfO₂", "what_changes": "the charge", "about": "These values are gathered from the members' own records, and the series may have further members that aren't given here. A pair of members is compared in the methods that have both. The methods disagree on it if two put it in opposite orders, each by more than any stated margin, and it's otherwise too close to tell if one is within that margin. Signs are counted likewise. A percentage is null where the mean size is within the margin. Agreement between methods doesn't show that they're right.", "quantities": [{"quantity": "the level above the valence band, in eV", "methods_and_checks": ["DFT, in supercells of 120 to 224 sites, with the screened hybrid HSE06, r²SCAN with 1/ε∞ of exact exchange (DD-r²SCAN), the middle-range hybrid HISS and plain r²SCAN. Each has its own band edges and its own curves, along the line between the two charges' minima. A small v is a vacancy. HSE06's levels passed their lab check, missing 55 measured ones, mostly in Si, Ge and GaN, by 0.13 eV on average (10% of the gap), while HISS's and r²SCAN's failed it. HSE06's differences within a host missed by 0.14 eV, nearly their own mean size, its only three in oxides were about 0.4 eV too shallow, and no gate oxide or silicon nitride was checked."], "members": [{"member": "(+1/0)", "note": "Its own record has further notes. The search for starts, in HSE06 or r²SCAN, met a state well under its own lowest Ti_Hf–Y_Hf(+1), at this charge or another, in which the host had rearranged further or another defect had formed. That state wasn't taken as a start.", "HSE06": 0.28, "DD-r²SCAN": 0.75, "HISS": 0.78}, {"member": "(0/-1)", "note": "Its own record has further notes.", "HSE06": 0.69, "DD-r²SCAN": 1.16, "HISS": 1.17, "r²SCAN": 0.06}, {"member": "(-1/-2)", "note": "Its own record has further notes.", "HSE06": 4.07, "DD-r²SCAN": 4.39, "HISS": 4.27, "r²SCAN": 3.62}, {"member": "(-2/-3)", "note": "Its own record has further notes. It's outside the gap in r²SCAN.", "HSE06": 5.5, "DD-r²SCAN": 5.85, "HISS": 6.07, "r²SCAN": 4.61}], "agreement": {"margin": 0.03, "all methods": {"on_each_member's_sign": {"agree": 4, "disagree": 0}, "on_each_pair's_order": {"agree": 6, "disagree": 0}}, "DD-r²SCAN against HSE06": {"on_each_member's_sign": {"agree": 4, "disagree": 0}, "on_each_pair's_order": {"agree": 6, "disagree": 0}, "mean_difference": 0.402, "mean_absolute_difference_as_percent_of_the_mean_size": 15.3}, "HISS against HSE06": {"on_each_member's_sign": {"agree": 4, "disagree": 0}, "on_each_pair's_order": {"agree": 6, "disagree": 0}, "mean_difference": 0.437, "mean_absolute_difference_as_percent_of_the_mean_size": 16.6, "mean_absolute_difference_in_changes_between_members_as_percent_of_their_mean_size": 5.9}, "r²SCAN against HSE06": {"on_each_member's_sign": {"disagree": 0}, "on_each_pair's_order": {"disagree": 0}, "mean_difference": -0.657, "mean_absolute_difference_as_percent_of_the_mean_size": 19.2, "mean_absolute_difference_in_changes_between_members_as_percent_of_their_mean_size": 9.1}}}, {"quantity": "the mean of the two charges' relaxation energies, in eV", "methods_and_checks": ["DFT, in supercells of 120 to 224 sites, with the screened hybrid HSE06, r²SCAN with 1/ε∞ of exact exchange (DD-r²SCAN), the middle-range hybrid HISS and plain r²SCAN. Each has its own band edges and its own curves, along the line between the two charges' minima. A small v is a vacancy. These missed their lab check: 20 in HSE06, mostly in GaN, were too large by 0.17 eV on average (53% of their mean), as an offset and not a factor, though changes within a host were good to 28%."], "members": [{"member": "(+1/0)", "note": "Its own record has further notes. HSE06's, DD-r²SCAN's and HISS's rest on an extended curve.", "HSE06": 1.14, "DD-r²SCAN": 1.2, "HISS": 1.38}, {"member": "(0/-1)", "note": "Its own record has further notes. HSE06's, DD-r²SCAN's and r²SCAN's rest on an extended curve.", "HSE06": 1.25, "DD-r²SCAN": 1.32, "HISS": 1.4}, {"member": "(-1/-2)", "note": "Its own record has further notes.", "HSE06": 1.05, "DD-r²SCAN": 1.1, "HISS": 1.17, "r²SCAN": 0.9}, {"member": "(-2/-3)", "note": "Its own record has further notes. r²SCAN's rests on an extended curve.", "HSE06": 0.86, "DD-r²SCAN": 0.93, "HISS": 1.01, "r²SCAN": 0.66}]}, {"quantity": "the classical barrier to capturing an electron, in eV, where the level is in the gap and the curves give one under 2.5", "methods_and_checks": ["DFT, in supercells of 120 to 224 sites, with the screened hybrid HSE06, r²SCAN with 1/ε∞ of exact exchange (DD-r²SCAN), the middle-range hybrid HISS and plain r²SCAN. Each has its own band edges and its own curves, along the line between the two charges' minima. A small v is a vacancy. These missed their lab check: half of 16 in HSE06 were 0.12 to 2.3 eV where the measured activation energy is under 0.09, so a high one doesn't show that the real capture is slow."], "members": [{"member": "(+1/0)", "note": "Its own record has further notes. HSE06's is over 2.5."}, {"member": "(0/-1)", "note": "Its own record has further notes. HSE06's is over 2.5."}, {"member": "(-1/-2)", "note": "Its own record has further notes. DD-r²SCAN's and r²SCAN's rest on an extended curve.", "HSE06": 0.08, "r²SCAN": 0.0}, {"member": "(-2/-3)", "note": "Its own record has further notes.", "DD-r²SCAN": 0.01, "HISS": 0.06}]}, {"quantity": "the classical barrier to capturing a hole, in eV, where the level is in the gap and the curves give one under 2.5", "methods_and_checks": ["DFT, in supercells of 120 to 224 sites, with the screened hybrid HSE06, r²SCAN with 1/ε∞ of exact exchange (DD-r²SCAN), the middle-range hybrid HISS and plain r²SCAN. Each has its own band edges and its own curves, along the line between the two charges' minima. A small v is a vacancy. These missed their lab check: half of 16 in HSE06 were 0.12 to 2.3 eV where the measured activation energy is under 0.09, so a high one doesn't show that the real capture is slow."], "members": [{"member": "(+1/0)", "note": "Its own record has further notes. HSE06's, DD-r²SCAN's and HISS's rest on an extended curve.", "DD-r²SCAN": 0.03, "HISS": 0.06}, {"member": "(0/-1)", "note": "Its own record has further notes. HSE06's, DD-r²SCAN's and r²SCAN's rest on an extended curve.", "HSE06": 0.05, "DD-r²SCAN": 0.0, "HISS": 0.01}, {"member": "(-1/-2)", "note": "Its own record has further notes. HSE06's is over 2.5."}, {"member": "(-2/-3)", "note": "Its own record has further notes. HSE06's is over 2.5."}]}]}